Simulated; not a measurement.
{"formula": "SrGe2P2", "space_group": "P4_2mc", "property": "spin–orbit splittings at the band edges", "method": {"name": "r²SCAN with spin–orbit coupling", "program": "dft", "known_error": "In our tests on 11 semiconductors with no atom heavier than tellurium, r²SCAN's split-off energies were typically 5% under the measured ones (in Carrier and Wei, arXiv:cond-mat/0403409), while its gaps are usually too narrow, and its spin splittings have had only one test against measurement (Sakano et al., arXiv:1205.3005)."}, "notes": ["The bands, and so the gap, were made self-consistent with spin–orbit coupling, with no atom moved.", "Coordinates of k are in the reciprocal axes of the conventional cell."], "structure": {"cell": {"a": 7.532, "c": 8.321}, "sites": [["Sr", "2a", 0, 0, 0], ["Sr", "2c", 0, 0.5, 0.0297], ["Ge", "4e", 0.1655, 0.5, 0.6195], ["Ge", "4e", 0.3301, 0.5, 0.3674], ["P", "8f", 0.2302, 0.2433, 0.7603]], "relaxed_in": "r²SCAN", "starting_structure": "a guess, made by putting other elements into another crystal's structure, and relaxing or resizing it with learned potentials"}, "values": {"r²SCAN_gap_without_the_coupling_eV": 0.75, "r²SCAN_gap_with_the_coupling_eV": 0.75, "valence_top_at": "Γ", "conduction_bottom_at": "near k = (0.33, 0, 0)", "valence_spin_splitting_meV": 0, "valence_spin_splitting_coefficient_α_eV_Å": "under 0.05", "conduction_spin_splitting_meV": 5}, "ground_state": {"method": "r²SCAN", "program": "dft", "energy_above_hull_meV_per_atom": 21, "magnetic_order": "none"}, "notes_on_the_results": {"notes": ["Without the coupling, neither edge is a threefold level that lies clear of the other bands, so no split-off energy is given.", "Spins at the valence edge: the band's two branches lie within 1 meV of each other. Near Γ they have no splitting that is linear in k, or one with a coefficient under 0.05 eV Å. The fit gives about 0.005, which is too small to be resolved here.", "Spins at the conduction edge: the band's two branches lie 5.0 meV apart. The edge lies 0.139 Å⁻¹ from X, where time reversal makes them meet, and 101 meV lower than the band there. That is more than the splitting, so the edge has been moved by something else, and no linear coefficient describes it. Close to X the band's branches part by 2αk, with α of 0.08 eV Å along [1 0 0], under 0.05 along [0 1 0], and next to nothing at right angles to both, which doesn't count as the edge's.", "The remaining notes are on the crystal's structure and ground state.", "At its size, the gap in r²SCAN is typically 20 to 40% too narrow, by our tests, and can be under half the real one."]}, "run_times": {"this_property": ["r²SCAN+SOC single point with band energies (20 atoms, 36 k-points, with a search for the band edges over many further k-points): 2.3 min on 16 vCPUs (AMD EPYC)."]}}